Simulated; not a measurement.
{"formula": "VCl3", "space_group": "P-1", "property": "Bader charges", "method": {"name": "r²SCAN+U+rVV10 (U = 1 eV on V), with Bader's analysis of the density", "program": "our DFT code", "known_error": "In our tests on over 100 crystals, our DFT code's and VASP's mean charges of an element differed by 0.01 e in the median, and by about 0.3 e at most, in perchlorates, where our DFT code's match a calculation with all the electrons."}, "notes": ["A Bader charge is not an oxidation state: in a salt it's usually smaller, and in an alloy it also counts how the atoms share the space.", "Our own script averages the atoms' charges, and gives any maximum of the density on a bond between two like atoms of a non-metal or metalloid to those atoms.", "The remaining notes are on the crystal's structure and ground state.", "In our tests on five chlorides and bromides, the gap in r²SCAN with a U was up to 1.5 eV too narrow.", "r²SCAN+U+rVV10 can choose the wrong magnetic order, or give one to a crystal that really has none.", "With a U, an order of the d orbitals can distort a crystal far more than it really does."], "values": {"mean_charges_e": {"V": 1.77, "Cl": -0.59}, "mean_basin_volumes_Å3": {"V": 9.3, "Cl": 27.7}}, "structure": {"cell": {"a": 6.045, "b": 6.046, "c": 6.729, "alpha": 64.07, "beta": 63.37, "gamma": 61.17}, "sites": [["V", "2i", 0.1708, 0.171, 0.0005], ["Cl", "2i", 0.0661, 0.4189, 0.2364], ["Cl", "2i", 0.2229, 0.9326, 0.7671], ["Cl", "2i", 0.4251, 0.7763, 0.2366]], "relaxed_in": "r²SCAN+U+rVV10 (U = 1 eV on V)", "starting_structure": "a measured one from the Crystallography Open Database"}, "ground_state": {"method": "r²SCAN+U+rVV10", "program": "our DFT code", "energy_above_hull_meV_per_atom": 0, "magnetic_order": "antiferromagnetic"}, "notes_on_the_results": {"notes": ["The remaining notes are on the crystal's structure and ground state.", "The crystal's relaxation began in space group R-3 with 8 atoms in the primitive cell, and didn't keep that symmetry."]}, "run_times": {"this_property": ["Our DFT code, r²SCAN+U+rVV10 single point with Bader charges (16 atoms, 108 k-points, spin-polarised): 39 s on 16 vCPUs (AMD EPYC)."]}}